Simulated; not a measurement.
{"formula": "KAgRe2O8", "space_group": "C2/m", "property": "orbital make-up of the electronic states", "method": {"name": "r²SCAN, with Löwdin's projections of the states", "program": "our DFT code", "known_error": "In our tests on 61 crystals, our DFT code and VASP agreed within 0.05 eV on a centre and 1 point on a share nine times in ten, but another choice of orbitals often changes a share by 10 to 60% of itself, and typically moves a centre by 0.1 eV, or by 0.3 for an early metal's d and 0.7 for a metal's p."}, "notes": ["Our DFT code projects the states on free atoms' orbitals, made orthogonal by Löwdin's method, and our own script averages over energy, so counts and shares are approximate.", "A shell's centre is the mean energy of the middle 80% of its filled states, over all its element's atoms, and its marks are the means around their 10% and 90% points. Its count includes its share of the bonds, so a formally empty shell has one too.", "What a shell has below the lowest energy that is counted, as in the 2s bands of N, O and F, is left out, so its count can be short.", "Energies are from the valence-band top, and states are counted down to −12 eV, or −17 for K 3p. A shell may have gaps between its marks, so its centre is a mean and needn't be a level. Weight in a distant band can pull a mark far out, and the centre too.", "The shares of the highest filled and the lowest empty state are means over any states that are degenerate with them. Those within 0.3 eV can differ, since a flatter band nearby can outweigh that state.", "The rest of the states lies in shells that aren't named, such as most elements' outer s, or in no orbital, as between the atoms. Most metals' empty p shells aren't projected on, so their neighbours' counts and shares take in part of that weight.", "These states are calculated without spin–orbit coupling, which would split Re 5d.", "The remaining notes are on the crystal's structure and ground state.", "r²SCAN puts Cu's and Ag's filled d levels too high, so such a compound's gap is typically 0.8 to 1.5 eV too narrow, and can close."], "values": {"filled_shells": {"K 3p": {"electrons_per_atom": 6.0, "centre_eV": -11.8, "lower_mark_eV": -11.9, "upper_mark_eV": -11.8}, "Ag 4d": {"electrons_per_atom": 9.9, "centre_eV": -1.13, "lower_mark_eV": -2.9, "upper_mark_eV": -0.2}, "Re 5d": {"electrons_per_atom": 3.9, "centre_eV": -5.4, "lower_mark_eV": -5.8, "upper_mark_eV": -4.8}, "O 2p": {"electrons_per_atom": 4.7, "centre_eV": -3.26, "lower_mark_eV": -5.6, "upper_mark_eV": -1.6}}, "shares_within_0.3_eV_of_the_valence_band_top_percent": {"Ag 4d": 66, "O 2p": 28, "Re 5d": 4, "the rest": 3}, "shares_within_0.3_eV_of_the_conduction_band_bottom_percent": {"Re 5d": 47, "O 2p": 36, "the rest": 17}, "shares_of_the_highest_filled_state_percent": {"Ag 4d": 67, "O 2p": 28, "Re 5d": 2, "the rest": 3}, "shares_of_the_lowest_empty_state_percent": {"Re 5d": 46, "O 2p": 31, "the rest": 22}}, "structure": {"cell": {"a": 10.792, "b": 5.8, "c": 6.795, "beta": 111.9}, "sites": [["K", "2a", 0, 0, 0], ["Ag", "2d", 0, 0.5, 0.5], ["Re", "4i", 0.2113, 0, 0.6837], ["O", "4i", 0.1611, 0, 0.4105], ["O", "4i", 0.3836, 0, 0.7936], ["O", "8j", 0.1452, 0.241, 0.7609]], "relaxed_in": "r²SCAN", "starting_structure": "a calculated one from the Alexandria database"}, "ground_state": {"method": "r²SCAN", "program": "our DFT code", "energy_above_hull_meV_per_atom": 48, "magnetic_order": "none"}, "notes_on_the_results": {"notes": ["The highest energy at which K 3p holds most of the states is −11.76 eV, and the next band begins 5.55 eV above that."]}, "run_times": {"this_property": ["Our DFT code, r²SCAN single point with density of states (12 atoms, 100 k-points, 1,089-point k-mesh for the density of states): 18 s on 16 vCPUs (Intel Xeon)."]}}